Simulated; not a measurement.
{"formula": "Bi2Ge2Te5", "space_group": "R3m", "property": "refractive index and optical absorption", "method": {"name": "r²SCAN+rVV10 by independent particles, moved to HSE06's gap, without excitons, local fields, phonons or spin–orbit coupling", "program": "dft", "known_error": "In our test on PbTe, whose gap spin–orbit coupling nearly closes, this method falsely made it a solar cell of 28% efficiency."}, "notes": ["Local fields would lower the index and the absorption most for light polarised perpendicular to its layers. In our tests on four layered semiconductors, that index less the one within the layers was 0.2 to 0.6 too high, so a large birefringence may be half the real one, and a small one many times too small or of the wrong sign. If p, d or f levels of Bi and Te form a band edge, spin–orbit coupling mixes them, which can brighten a weak or forbidden transition, though not one that parity forbids.", "The onsets share the error of HSE06's gap. In our tests on 56 compounds of Tl, Pb or Bi, HSE06 without spin–orbit coupling missed the measured gap by 0.5 eV on average, and was usually too wide.", "Coordinates of k are in the reciprocal axes of the conventional cell.", "The remaining notes are on the crystal's structure and ground state.", "Without spin–orbit coupling, the gap in r²SCAN+rVV10 of a compound of Pb, Bi or Po can be far wider than the real one, as it is in PbTe and Bi₂Te₃.", "With spin–orbit coupling a gap in r²SCAN+rVV10 is usually too narrow, so it needn't be nearer the real one than the gap without."], "caution": "Some of these results are doubtful; see the notes after them.", "structure": {"cell": {"a": 4.264, "c": 54.364}, "sites": [["Bi", "3a", 0, 0, 0], ["Bi", "3a", 0, 0, 0.4108], ["Ge", "3a", 0, 0, 0.1944], ["Ge", "3a", 0, 0, 0.5936], ["Te", "3a", 0, 0, 0.1099], ["Te", "3a", 0, 0, 0.2999], ["Te", "3a", 0, 0, 0.5025], ["Te", "3a", 0, 0, 0.7045], ["Te", "3a", 0, 0, 0.9013]], "relaxed_in": "r²SCAN+rVV10", "starting_structure": "a calculated one from the Alexandria database"}, "values": {"refractive_index_at_long_wavelengths": 5.61, "electronic_permittivity": 31.5, "refractive_index_at_589_nm": 6.2, "refractive_index_at_589_nm_by_polarisation": {"across c": 6.31, "along c": 6.04}, "birefringence_at_long_wavelengths": 0.281, "birefringence_at_589_nm": 0.272, "abbe_number": null, "onset_of_direct_absorption_at_1_per_μm_eV": 0.55, "onset_above_band_gap_eV": 0.08, "onset_of_direct_absorption_at_10_per_μm_eV": 1.15, "direct_absorption_at_589_nm_per_μm": 93, "efficiency_of_an_ideal_solar_cell_0.5_μm_thick_by_direct_absorption_percent": 13.0}, "ground_state": {"method": "r²SCAN+rVV10", "program": "dft", "energy_above_hull_meV_per_atom": 48, "magnetic_order": "none"}, "notes_on_the_results": {"notes": ["Spin–orbit coupling takes much of HSE06's gap, so this spectrum, which lacks it, may be far from the real one.", "Every transition is moved up by 0.13 eV, which makes the least direct gap 0.55 eV, as in HSE06. The band gap in HSE06 is 0.47 eV, and without phonons nothing is absorbed between the two.", "The transition across r²SCAN+rVV10's least direct gap, at a point near k = (0.05, 0.01, 1.2), is weak: its Kane energy 2|p|²/m is 0.30 eV, as a mean over polarisations (0.12 across c and 0.66 along c). The first transition at that point whose mean Kane energy is 1 eV or more lies 0.72 eV higher.", "Up to 8 eV, the mean ε₂, smoothed, has peaks of 52 at 2.2 eV and 4.8 at 7.2 eV.", "Light of 589 nm lies above the direct gap, so the index there is the real part of a complex one, which we haven't tested and which can change fast with the wavelength. The mean index doesn't rise from 656 nm to 486, where it is 6.35 and 4.25, so it has no Abbe number.", "Sunlight (AM1.5G) offers 66.8 mA/cm² above the band gap of 0.47 eV, of which a film 500 nm thick on a mirror, with no reflection at its front, absorbs 64.5 by direct transitions. With only the radiative loss of a perfect absorber with that gap, a film's efficiency would be 13.0%.", "Spin–orbit coupling, which is left out, leaves little or no band gap, and may move the onsets too. A solar cell's efficiency could be far from this one.", "The remaining notes are on the crystal's structure and ground state.", "Another structure of this formula, one from the Materials Project in space group P-3m1, lies 12 meV per atom below the crystal."]}, "run_times": {"this_property": ["HSE06 single point with band energies (9 atoms, 64 k-points, bands at 4 k-points): 53 s on 16 vCPUs (AMD EPYC).", "r²SCAN+rVV10 single point with independent-particle optics, 2 runs (9 atoms, 128 k-points): 28 s (1 k-point for the optics, 13 empty bands) and 8.2 min (50 empty bands) on 4 vCPUs (AMD EPYC).", "Together these used 49 vCPU-minutes."]}}